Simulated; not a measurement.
{"material": "amorphous SiO₂/largely crystalline HfO₂ with an oxide layer of 50% Be and 50% Y", "family": "dipole layers between amorphous silica and largely crystalline hafnia", "design": {"dopant": "Be", "codopant": "Y", "share": 50}, "added_cations_1e14_per_cm2": {"Be": 3.63, "Y": 3.63}, "method": "Learned potentials made this structure. NEP89 quenched the two films, and PET-MAD relaxed them, and then, with every mass set to 25 u, melted the middle of the stack at 5000 K, held it at 3200 K for 4.5 ps, cooled it to 1400 K in 9 ps and then to 100 K, and relaxed it. r²SCAN at 500 eV (PAW, Γ point, dipole correction) then relaxed it for up to 12 steps, towards 0.12 eV/Å. Atoms tagged 0 stayed where the potentials put them, and those tagged 2 moved as one body. The undoped stacks' and crystalline oxides' values were calculated beforehand in the DFT code, with the same PAW files. A threshold shift is the vacuum step of a blank, which is the same stack with a layer of HfO₂, less this stack's.", "check_against_measurements": "This method missed its check: for six elements, differences between mean shifts were 0.32 V off, where 0.25 was allowed and predicting no change gives 0.44. That supports a large change's direction, and not its size. The other quantities are unchecked. No measured shift was compared for Be. Measured with Y alone, in other stacks: −0.14 V for 0.1 nm of its oxide, and −0.22 V for 0.7 nm (Zheng et al., IEEE Transactions on Electron Devices, 2022).", "limits": "There is no silicon channel, gate metal or fixed charge, and the layer was put at the interface by hand. The potentials have no explicit long-range electrostatics. PET-MAD's energies favour large dipoles more than r²SCAN's do, so it probably exaggerates differences between layers. The slab's free faces can set its gap. The melt's height is fixed by an assumed volume for each oxide, which the added thickness mostly repeats.", "note": "This is one small glass. Its step scatters from glass to glass by 0.6 to 1.2 V, depending on the layer, so only the mean of many is a prediction. A state's shares are as the DFT code divides it among the atoms, and another division would give other shares.", "zero_of_the_shifts": "The blank only adds HfO₂ to HfO₂, which should shift nothing, yet its vacuum step lies 0.26 ± 0.05 V from that of the stack with no layer, for an unknown cause. So the zero of these shifts is unsure by about that much, and those from the blank were mostly more negative than the measured ones. This layer's mean shift is negative from the blank and positive from the stack with no layer, so the calculation doesn't show which way it moves a threshold.", "threshold_shift_of_all_cells_V": {"mean": -0.148, "standard_error": 0.07, "cells": 128, "mean_from_the_stack_with_no_layer": 0.117}, "r2SCAN": {"vacuum_step_hafnia_less_silica_eV": -0.631, "slab_gap_eV": 4.197, "highest_filled_state_shares": {"Si": 0.0, "O": 0.95, "Hf": 0.05, "Y": 0.0, "Be": 0.0}, "lowest_empty_state_shares": {"Si": 0.0, "O": 0.39, "Hf": 0.61, "Y": 0.0, "Be": 0.0}, "threshold_shift_V": -1.511, "largest_force_left_eV_per_angstrom": 0.078, "dopants": {"Be": {"effective_coordination_number": 3.13, "oxygen_bond_angstrom": 1.579, "share_of_its_oxygens_on_Si": 0.57, "share_of_its_oxygens_on_Hf": 0.57}, "Y": {"effective_coordination_number": 5.17, "oxygen_bond_angstrom": 2.252, "share_of_its_oxygens_on_Si": 0.47, "share_of_its_oxygens_on_Hf": 0.63}}, "Si_O_Si_bridges": 39, "oxygens_on_one_Si": 18, "O_O_bonds": 0}, "structure_from_the_learned_potentials": {"cell_angstrom": [10.5, 10.5, 28.0], "elements": "Si Si O O O Si O Si Si O O Si O O Si O O O O O O Si O O Si Si Si Si O O O Si O O O O Si O Si O O O O O Si O O O Si O O Si O Si O O Si O O O Si O Si O O O O O Si O Si O Hf O Hf O O O O O O O O O Hf Hf Hf Hf O O O O O O O Hf Hf Hf O O O O O Hf Hf O O O O Hf O Hf O O O Hf O Hf Hf O Hf O O Hf O O O O Hf Hf Hf O Hf O O O O O Hf O Hf O O O Y O O Be O O Y O O O Be Be Y Be O Y O O", "tags": "110100111011100001001011010000100110001000000011011111000101111100111011111111111121212121222112112221222221222212122122121212212121112121111222111111111111111111", "positions_angstrom": [[1.109, 3.378, 15.555], [5.785, 7.554, 9.342], [6.332, 1.3, 5.006], [2.334, 5.249, 9.892], [5.314, 8.679, 8.214], [4.929, 1.329, 5.86], [3.577, 2.805, 10.386], [8.768, 4.431, 10.201], [1.25, 0.5, 12.106], [9.841, 3.925, 6.734], [5.401, 1.459, 11.627], [2.371, 6.785, 18.443], [1.23, 3.44, 11.303], [1.359, 10.039, 5.253], [8.41, 9.022, 7.2], [3.289, 8.158, 5.433], [5.456, 6.79, 6.23], [7.564, 1.833, 13.066], [3.045, 9.826, 7.446], [9.927, 9.384, 6.771], [4.526, 6.638, 9.832], [8.284, 3.799, 7.195], [0.637, 0.968, 10.646], [3.463, 7.498, 14.358], [10.483, 0.13, 5.898], [10.471, 8.14, 12.003], [7.74, 1.018, 5.781], [6.879, 6.454, 6.924], [4.402, 2.863, 5.94], [0.426, 1.409, 6.768], [0.475, 1.241, 13.276], [3.821, 6.833, 6.212], [3.861, 0.31, 5.17], [8.983, 10.494, 14.698], [9.331, 2.952, 10.814], [8.003, 7.577, 6.595], [0.567, 2.962, 7.16], [3.082, 6.84, 7.691], [0.3, 2.513, 10.308], [7.867, 2.301, 6.767], [8.279, 9.181, 8.792], [9.19, 0.723, 5.027], [6.716, 6.516, 8.543], [3.444, 5.372, 5.586], [4.472, 10.071, 8.219], [1.948, 3.514, 6.585], [0.909, 6.779, 17.756], [4.156, 0.171, 9.704], [2.856, 9.693, 5.816], [4.531, 5.291, 15.198], [6.477, 10.057, 13.148], [3.509, 5.82, 8.865], [6.592, 8.264, 10.548], [6.762, 0.729, 12.113], [8.104, 3.951, 8.787], [0.556, 2.949, 8.778], [3.469, 4.04, 6.536], [1.062, 9.374, 12.266], [7.447, 10.14, 6.562], [1.293, 6.337, 15.026], [7.93, 1.253, 14.629], [2.871, 0.789, 11.962], [2.702, 4.015, 11.025], [7.974, 4.908, 11.508], [3.98, 4.497, 8.041], [5.157, 0.792, 7.394], [0.874, 6.928, 11.481], [7.629, 0.192, 10.854], [3.98, 1.285, 10.877], [7.414, 4.981, 6.499], [7.945, 9.182, 10.348], [9.229, 8.582, 11.085], [7.712, 3.827, 18.668], [5.814, 2.988, 19.31], [10.116, 5.789, 16.059], [2.334, 2.952, 19.342], [2.7, 10.198, 14.73], [7.776, 1.83, 18.049], [9.756, 10.418, 18.881], [9.297, 7.628, 19.369], [6.284, 5.407, 19.083], [3.745, 6.364, 17.643], [2.452, 9.41, 22.985], [2.422, 5.442, 19.387], [2.45, 2.726, 21.46], [2.366, 0.509, 16.567], [5.949, 7.975, 21.465], [2.9, 5.617, 14.062], [4.2, 6.572, 20.979], [9.553, 3.329, 19.383], [9.451, 9.407, 22.99], [7.7, 9.094, 21.172], [2.449, 1.35, 22.932], [2.622, 8.14, 19.277], [4.201, 1.321, 16.163], [4.202, 0.061, 22.557], [10.094, 8.748, 17.902], [5.737, 2.047, 17.273], [2.45, 6.601, 22.935], [0.7, 9.094, 21.169], [0.703, 6.573, 20.978], [6.011, 8.395, 14.967], [0.7, 3.844, 21.167], [5.95, 2.727, 21.46], [7.701, 0.06, 22.558], [2.448, 4.159, 22.986], [7.699, 6.574, 20.979], [7.965, 9.008, 17.682], [4.199, 1.323, 20.976], [7.701, 5.31, 22.558], [0.703, 1.322, 20.974], [9.45, 2.726, 21.459], [8.682, 5.418, 17.679], [5.952, 4.155, 22.989], [5.914, 8.192, 19.36], [4.2, 5.31, 22.56], [7.702, 1.322, 20.975], [4.849, 7.219, 16.024], [0.701, 5.31, 22.557], [9.451, 6.597, 22.932], [4.24, 9.544, 18.817], [4.201, 3.844, 21.171], [2.864, 0.342, 18.458], [9.45, 7.976, 21.464], [4.282, 3.64, 17.393], [4.204, 9.097, 21.168], [9.45, 1.346, 22.928], [3.28, 4.763, 12.298], [2.452, 7.977, 21.462], [7.438, 7.109, 18.62], [0.701, 0.061, 22.556], [6.868, 3.793, 16.782], [4.428, 4.655, 19.097], [0.908, 1.784, 15.789], [5.95, 9.404, 22.994], [4.176, 8.977, 16.877], [9.451, 4.157, 22.987], [5.766, 0.329, 18.459], [7.821, 0.132, 19.011], [9.022, 2.39, 14.949], [0.89, 4.12, 19.033], [5.952, 1.344, 22.927], [7.701, 3.844, 21.17], [5.948, 6.596, 22.934], [1.344, 8.517, 14.709], [1.07, 9.468, 16.663], [2.651, 3.762, 15.21], [7.412, 5.226, 16.323], [6.616, 1.097, 15.527], [9.898, 7.898, 13.487], [8.11, 8.442, 14.717], [10.013, 5.367, 9.808], [9.627, 7.734, 16.115], [0.234, 4.168, 14.457], [0.748, 5.914, 10.387], [3.934, 4.126, 16.019], [8.814, 3.948, 13.318], [10.248, 1.279, 14.642], [6.64, 6.59, 16.74], [4.868, 10.214, 14.72], [0.689, 4.125, 16.965], [8.384, 5.417, 15.008]]}, "structure_after_r2SCAN": {"cell_angstrom": [10.5, 10.5, 28.0], "elements": "Si Si O O O Si O Si Si O O Si O O Si O O O O O O Si O O Si Si Si Si O O O Si O O O O Si O Si O O O O O Si O O O Si O O Si O Si O O Si O O O Si O Si O O O O O Si O Si O Hf O Hf O O O O O O O O O Hf Hf Hf Hf O O O O O O O Hf Hf Hf O O O O O Hf Hf O O O O Hf O Hf O O O Hf O Hf Hf O Hf O O Hf O O O O Hf Hf Hf O Hf O O O O O Hf O Hf O O O Y O O Be O O Y O O O Be Be Y Be O Y O O", "tags": "110100111011100001001011010000100110001000000011011111000101111100111011111111111121212121222112112221222221222212122122121212212121112121111222111111111111111111", "positions_angstrom": [[1.418, 2.922, 15.431], [5.778, 7.548, 9.34], [6.332, 1.3, 5.006], [2.303, 5.212, 9.828], [5.314, 8.679, 8.214], [4.929, 1.329, 5.86], [3.474, 2.719, 10.197], [8.765, 4.323, 10.234], [1.328, 0.447, 12.031], [9.841, 3.925, 6.734], [5.451, 1.659, 11.456], [2.73, 6.226, 18.318], [1.219, 3.4, 11.289], [1.359, 10.039, 5.253], [8.41, 9.022, 7.2], [3.289, 8.158, 5.433], [5.456, 6.79, 6.23], [7.594, 1.545, 13.084], [3.045, 9.826, 7.446], [9.927, 9.384, 6.771], [4.516, 6.629, 9.828], [8.284, 3.799, 7.195], [0.741, 0.905, 10.554], [3.771, 7.1, 14.346], [10.483, 0.13, 5.898], [10.524, 8.131, 11.948], [7.74, 1.018, 5.781], [6.879, 6.454, 6.924], [4.402, 2.863, 5.94], [0.426, 1.409, 6.768], [0.501, 1.22, 13.151], [3.821, 6.833, 6.212], [3.861, 0.31, 5.17], [9.167, 10.146, 14.529], [9.343, 2.8, 10.767], [8.003, 7.577, 6.595], [0.567, 2.962, 7.16], [3.082, 6.84, 7.691], [0.333, 2.438, 10.277], [7.867, 2.301, 6.767], [8.279, 9.181, 8.792], [9.19, 0.723, 5.027], [6.716, 6.516, 8.543], [3.444, 5.372, 5.586], [4.472, 10.071, 8.219], [1.948, 3.514, 6.585], [1.267, 6.257, 17.648], [4.182, 0.122, 9.713], [2.856, 9.693, 5.816], [4.868, 4.816, 15.099], [6.017, 9.997, 12.827], [3.505, 5.819, 8.86], [6.608, 8.22, 10.537], [6.631, 0.696, 12.021], [8.104, 3.951, 8.787], [0.556, 2.949, 8.778], [3.469, 4.04, 6.536], [1.119, 9.346, 12.222], [7.447, 10.14, 6.562], [1.583, 5.87, 14.865], [8.09, 0.884, 14.566], [2.936, 0.797, 11.942], [2.682, 3.941, 10.9], [8.03, 4.697, 11.601], [3.98, 4.497, 8.041], [5.157, 0.792, 7.394], [0.918, 7.041, 11.206], [7.565, 0.178, 10.799], [4.008, 1.296, 10.823], [7.414, 4.981, 6.499], [7.934, 9.172, 10.355], [9.2, 8.63, 11.167], [8.046, 3.255, 18.54], [6.127, 2.446, 19.19], [10.439, 5.264, 15.972], [2.642, 2.384, 19.203], [2.851, 9.793, 14.679], [8.075, 1.27, 17.939], [10.044, 9.871, 18.838], [9.615, 7.064, 19.255], [6.622, 4.864, 18.956], [4.111, 5.838, 17.522], [2.784, 8.81, 22.863], [2.772, 4.883, 19.259], [2.781, 2.125, 21.338], [2.57, 0.098, 16.516], [6.281, 7.374, 21.343], [3.235, 5.229, 13.997], [4.532, 5.971, 20.857], [9.882, 2.759, 19.257], [9.783, 8.806, 22.868], [8.031, 8.493, 21.051], [2.781, 0.749, 22.81], [2.965, 7.568, 19.176], [4.416, 0.821, 16.125], [4.534, -0.54, 22.435], [10.461, 8.222, 17.854], [5.998, 1.521, 17.185], [2.782, 6.0, 22.813], [1.032, 8.493, 21.048], [1.035, 5.972, 20.856], [6.338, 7.936, 14.753], [1.032, 3.243, 21.045], [6.282, 2.126, 21.338], [8.033, -0.541, 22.436], [2.779, 3.558, 22.864], [8.03, 5.973, 20.857], [8.352, 8.486, 17.465], [4.531, 0.722, 20.854], [8.032, 4.709, 22.436], [1.034, 0.721, 20.852], [9.782, 2.125, 21.337], [9.015, 4.87, 17.58], [6.283, 3.554, 22.867], [6.294, 7.678, 19.24], [4.531, 4.709, 22.439], [8.033, 0.721, 20.853], [5.232, 6.742, 15.9], [1.033, 4.709, 22.436], [9.782, 5.996, 22.811], [4.542, 9.02, 18.728], [4.532, 3.244, 21.05], [3.137, -0.234, 18.374], [9.782, 7.375, 21.342], [4.589, 3.147, 17.265], [4.535, 8.496, 21.046], [9.782, 0.745, 22.806], [3.41, 4.615, 12.13], [2.783, 7.376, 21.341], [7.772, 6.538, 18.521], [1.033, -0.54, 22.434], [7.174, 3.276, 16.679], [4.761, 4.12, 18.99], [1.115, 1.346, 15.671], [6.281, 8.803, 22.872], [4.558, 8.431, 16.804], [9.783, 3.556, 22.865], [6.06, -0.201, 18.358], [8.111, -0.43, 18.886], [9.158, 2.022, 14.932], [1.216, 3.574, 18.94], [6.283, 0.744, 22.805], [8.033, 3.244, 21.048], [6.279, 5.995, 22.813], [1.563, 8.062, 14.649], [1.366, 8.999, 16.622], [2.955, 3.296, 15.056], [7.752, 4.708, 16.233], [6.826, 0.539, 15.473], [10.11, 7.681, 13.439], [8.426, 8.048, 14.949], [9.995, 5.27, 9.85], [10.077, 7.224, 16.038], [0.467, 3.724, 14.42], [0.737, 5.907, 10.284], [4.242, 3.645, 15.892], [9.044, 3.537, 13.226], [10.38, 0.972, 14.555], [7.025, 6.127, 16.613], [5.013, 9.687, 14.663], [1.076, 3.645, 16.873], [8.693, 4.964, 14.939]]}, "run_times": ["melt and quench of 2 cells with the learned potential PET-MAD, 64 runs (162 atoms): 2,547 to 5,842 s each on 4 vCPUs (AMD EPYC, Intel Xeon).", "r²SCAN relaxation, 128 runs (162 atoms): 96 to 943 s each on 16 vCPUs (AMD EPYC, Intel Xeon).", "HSE06 single point, 4 runs (162 atoms): 410 to 901 s each on 16 vCPUs (AMD EPYC, Intel Xeon)."]}